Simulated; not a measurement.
{"formula": "ErSCl", "space_group": "Pmmn", "property": "infrared spectrum", "method": {"name": "r²SCAN+rVV10, from the harmonic vibrations at Γ and the Born charges, with the response to a field in r²SCAN", "program": "our DFT code", "known_error": "In our tests of r²SCAN on 200 measured infrared and Raman lines of 41 crystals, half of the frequencies were within 1.6% and nine in ten within 7%, soft ones worst, but no intensity was compared with a measurement; none of those tests used our PAW files with 4f in the core."}, "notes": ["By symmetry, the optical modes are 3Ag + 3B2g + 3B3g, seen in Raman spectra alone; and 2B1u + 2B2u + 2B3u, seen in infrared spectra alone.", "Only a few kinds of bond are examined in naming a mode's motion, so it may also stretch others.", "The lines are at their harmonic, transverse frequencies. Stability away from Γ wasn't calculated. Intensities are areas, averaged over directions and for a mole of the formula as it's written. A relative one has the largest as 100, and is null where symmetry forbids the line. Brackets give the direction of the field that is absorbed. Only the main shares of the kinetic energy are given.", "The remaining notes are on the crystal's structure and ground state.", "Er is calculated as trivalent, with its 4f electrons held in the core, so their moment and levels are left out. Its PAW file is pslibrary's, regenerated with an added f projector that was set by agreement with VASP.", "The gap in r²SCAN+rVV10 is usually too narrow, but the 4f levels that are left out, above all Pr's and Tb's, can really lie inside a wide gap, and make the real one narrower still."], "values": {"infrared_active_lines": 6, "strongest_line_cm-1": 250, "its_intensity_km_per_mol": 468, "total_intensity_km_per_mol": 985, "highest_polar_longitudinal_frequency_cm-1": 358, "lines": [{"frequency_cm-1": 67, "symmetry": "B2g", "relative_intensity": null, "raman_active": true, "kinetic_energy": "Er 85%"}, {"frequency_cm-1": 69, "symmetry": "B2u (∥ b)", "relative_intensity": 6, "raman_active": false, "kinetic_energy": "Cl 84%"}, {"frequency_cm-1": 83, "symmetry": "Ag", "relative_intensity": null, "raman_active": true, "kinetic_energy": "Er 72%, Cl 18%"}, {"frequency_cm-1": 85, "symmetry": "B3g", "relative_intensity": null, "raman_active": true, "kinetic_energy": "Er 94%"}, {"frequency_cm-1": 108, "symmetry": "B3g", "relative_intensity": null, "raman_active": true, "kinetic_energy": "Cl 97%"}, {"frequency_cm-1": 178, "symmetry": "B3u (∥ a)", "relative_intensity": 74, "raman_active": false, "kinetic_energy": "S 47%, Er 28%, Cl 25%", "motion": "stretches Er–S and Er–Cl"}, {"frequency_cm-1": 204, "symmetry": "B3u (∥ a)", "relative_intensity": 0, "raman_active": false, "kinetic_energy": "Cl 60%, S 39%", "motion": "stretches Er–Cl"}, {"frequency_cm-1": 204, "symmetry": "B2g", "relative_intensity": null, "raman_active": true, "kinetic_energy": "Cl 76%", "motion": "stretches Er–Cl"}, {"frequency_cm-1": 223, "symmetry": "B2g", "relative_intensity": null, "raman_active": true, "kinetic_energy": "S 87%", "motion": "stretches Er–S"}, {"frequency_cm-1": 224, "symmetry": "B1u (∥ c)", "relative_intensity": 27, "raman_active": false, "kinetic_energy": "Cl 64%, Er 26%", "motion": "stretches Er–Cl"}, {"frequency_cm-1": 231, "symmetry": "Ag", "relative_intensity": null, "raman_active": true, "kinetic_energy": "S 73%, Er 19%", "motion": "stretches Er–S"}, {"frequency_cm-1": 250, "symmetry": "B2u (∥ b)", "relative_intensity": 100, "raman_active": false, "kinetic_energy": "S 86%", "motion": "stretches Er–S"}, {"frequency_cm-1": 264, "symmetry": "Ag", "relative_intensity": null, "raman_active": true, "kinetic_energy": "Cl 75%, S 17%", "motion": "stretches Er–Cl"}, {"frequency_cm-1": 267, "symmetry": "B1u (∥ c)", "relative_intensity": 3, "raman_active": false, "kinetic_energy": "S 76%, Cl 21%", "motion": "stretches Er–S"}, {"frequency_cm-1": 323, "symmetry": "B3g", "relative_intensity": null, "raman_active": true, "kinetic_energy": "S 97%", "motion": "stretches Er–S"}]}, "structure": {"origin_choice": 2, "cell": {"a": 3.926, "b": 5.295, "c": 7.424}, "sites": [["Er", "2a", 0.25, 0.25, 0.153], ["S", "2b", 0.25, 0.75, 0.099], ["Cl", "2b", 0.25, 0.75, 0.6121]], "relaxed_in": "r²SCAN+rVV10", "starting_structure": "a calculated one from the Materials Project"}, "ground_state": {"method": "r²SCAN+rVV10", "program": "our DFT code", "energy_above_hull_meV_per_atom": 0, "magnetic_order_without_4f_moments": "none"}, "notes_on_the_results": {"notes": ["The Born charges, as means over directions and each element's atoms, are 3.66 for Er, −2.33 for S and −1.33 for Cl. A line's dipole needn't follow from the mean Born charges, since their principal values run from 2.65 to 4.21 for Er, from −3.54 to −1.26 for S and from −1.92 to −0.66 for Cl."]}, "run_times": {"this_property": ["Our DFT code, r²SCAN+rVV10 finite-difference Γ-point phonons with their ground state (6 atoms, 72 k-points): 84 s on 16 vCPUs (AMD EPYC).", "Our DFT code, r²SCAN DFPT permittivity and Born charges with their ground state (6 atoms, 72 k-points, 192-point k-mesh for the field's response in a reduced basis, 576-point k-mesh for the sum of the electric susceptibility): 88 s on 4 vCPUs (AMD EPYC).", "Together these used 28 vCPU-minutes."]}}